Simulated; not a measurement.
{"formula": "CrV2S4", "space_group": "C2/m", "property": "effective masses", "method": {"name": "HSE06 without spin–orbit coupling or phonons, as the bare bands' conductivity masses, averaged over each edge's carriers at 300 K", "program": "dft"}, "notes": ["The masses are averaged over any magnetic domains, with the moments held in their order, which a real crystal may have lost at 300 K.", "Holes at 300 K, from the DFT code's levels in HSE06, without spin–orbit coupling, which isn't set up here for magnets. The sums are on a k-mesh of 14,400 points, which is filled where there are carriers. HSE06's levels were found at 1,075 distinct points, and give a gap of 0.92 eV.", "HSE06 can open a false gap in a magnetic chalcogenide, pnictide or intermetallic compound of V, Cr, Fe, Co or Ni that is really a metal, or make a real gap far too wide: in one of our tests three times the measured one.", "The remaining notes are on the crystal's structure and ground state.", "r²SCAN can give a metal moments that are too large, or that the real one lacks, and can choose the wrong order."], "caution": "Some of these results are doubtful; see the notes after them.", "structure": {"cell": {"a": 12.553, "b": 3.399, "c": 6.001, "beta": 116.35}, "sites": [["Cr", "2a", 0, 0, 0], ["V", "4i", 0.2615, 0, 0.2997], ["S", "4i", 0.1137, 0, 0.4436], ["S", "4i", 0.3673, 0, 0.0263]], "relaxed_in": "r²SCAN", "starting_structure": "a calculated one from the Materials Project"}, "values": {"electron_mass_mₑ": 1.2, "electron_mass_in_the_lightest_direction_mₑ": 0.9, "electron_mass_in_the_heaviest_direction_mₑ": 1.6, "electron_density_of_states_mass_mₑ": 1.2, "effective_density_of_conduction_states_at_300_K_per_cm3": 3.5e+19, "hole_mass_mₑ": 0.84, "hole_mass_in_the_lightest_direction_mₑ": 0.54, "hole_mass_in_the_heaviest_direction_mₑ": 1.2, "hole_density_of_states_mass_mₑ": 0.88, "effective_density_of_valence_states_at_300_K_per_cm3": 2.1e+19}, "ground_state": {"method": "r²SCAN", "program": "dft", "energy_above_hull_meV_per_atom": 16, "magnetic_order": "antiferromagnetic"}, "notes_on_the_results": {"notes": ["Electrons at 300 K, from the DFT code's levels in HSE06, without spin–orbit coupling, which isn't set up here for magnets. The sums are on a k-mesh of 1,920 points, which is filled where there are carriers. HSE06's levels were found at 711 distinct points, and give a gap of 0.92 eV.", "Over all their valleys, the conductivity mass is 0.90 mₑ at 5° from the normal to the ab plane, 1.39 at 5° from a and 1.60 along b, with a harmonic mean of 1.22. The density-of-states mass is 1.25 mₑ, and so the complexity factor is 1.0, which is that mass over the conductivity mass's harmonic mean in all three directions, both unrounded, to the power 3/2. Among the calculated states within 0.1 eV of the edge and the valleys within 0.2 eV, the next band of its spin lies at least 0.41 eV higher at the same wavevector.", "HSE06 can misplace one valley against another by 0.1 eV. The assured values, the least that are left with any one moved that far, though none beyond 0.2 eV is moved towards the edge, are 1.24 mₑ for the density-of-states mass and 1.0 for the complexity factor. With such a move either way, of the farther valleys too, or with none, the conductivity mass is estimated at 0.90 to 0.92 mₑ in whichever direction is then lightest, and 1.48 to 1.60 in the heaviest.", "The magnetic cell is twice as large as the crystal's primitive cell. That folds the bands, so the next band can be the same one, brought from another wavevector.", "Over all their valleys, the conductivity mass is 0.54 mₑ at 16° from the normal to the ab plane, 1.14 along b and 1.19 at 16° from a, with a harmonic mean of 0.84. The density-of-states mass is 0.88 mₑ, and so the complexity factor is 1.1, which is that mass over the conductivity mass's harmonic mean in all three directions, both unrounded, to the power 3/2. Among the calculated states within 0.1 eV of the edge, the next band of its spin lies at least 0.54 eV lower at the same wavevector.", "The remaining notes are on the crystal's structure and ground state.", "In its magnetic order, a distortion strains the crystal by up to 0.5% and shifts atoms by up to 0.02 Å, which is averaged out in the structure that is given.", "The ground state's bands, in r²SCAN, touch or overlap only slightly, and that functional can close a real gap."], "on_the_method": {"known_error": "We have no test on magnets or on so narrow a gap, and in our tests on 15 crystals without moments and with gaps over 1 eV, HSE06's electron masses were typically 10% from the measured ones, while holes' are less sure."}}, "run_times": {"this_property": ["HSE06 single point with band energies, 191 runs (14 atoms, 64 k-points, spin-polarised): from 5.4 min (bands at 1 k-point) to 28 min (bands at 10 k-points) on 16 vCPUs, summing to 33 h.", "PBEsol+U single point, 2 runs (14 atoms, 18 k-points, spin-polarised): 6 to 17 s each on 4 vCPUs (AMD EPYC).", "PBEsol+U search for the lowest filling of the orbitals (14 atoms, 18 k-points, spin-polarised, light settings): 20 s on 4 vCPUs (AMD EPYC).", "Together these used 526 vCPU-hours."]}}